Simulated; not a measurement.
{"formula": "La6Sn3N2", "space_group": "I4/mmm", "property": "band gap", "method": {"name": "HSE06, without phonons or spin–orbit coupling, but for the values that name the coupling", "program": "dft", "known_error": "In our tests HSE06 closed several narrow gaps, of up to 0.3 eV, and an optical one of 0.75 eV. A zero can also be false where the real crystal has a lower symmetry."}, "notes": ["The calculation keeps the crystal's symmetry, so it could miss a gap that needs orbitals or charges to order, or atoms to pair."], "caution": "The crystal's structure or ground state is in some doubt; see the notes after the results.", "structure": {"cell": {"a": 4.997, "c": 26.428}, "sites": [["La", "4e", 0, 0, 0.3054], ["La", "8g", 0, 0.5, 0.0851], ["Sn", "2a", 0, 0, 0], ["Sn", "4e", 0, 0, 0.1752], ["N", "4e", 0, 0, 0.3938]], "relaxed_in": "r²SCAN", "starting_structure": "a calculated one from the Alexandria database"}, "values": {"band_gap_eV": 0.0, "band_gap_with_spin_orbit_eV": 0.0}, "ground_state": {"method": "r²SCAN", "program": "dft", "energy_above_hull_meV_per_atom": 0, "band_gap_eV": 0.0, "band_gap_with_spin_orbit_eV": 0.0, "magnetic_order": "none"}, "notes_on_the_results": {"notes": ["The valence and conduction bands overlap, by at least 0.21 eV.", "When HSE06 is made self-consistent with spin–orbit coupling, any gap is still under 0.05 eV.", "The remaining notes are on the crystal's structure and ground state.", "The ground state's bands, in r²SCAN, touch or overlap only slightly, and that functional can close a real gap."]}, "run_times": {"this_property": ["HSE06 single point with band energies (11 atoms, 49 k-points, bands at 8 k-points): 38 s on 16 vCPUs (AMD EPYC).", "HSE06+SOC single point with band energies (11 atoms, 49 k-points, bands at 4 k-points): 11 min on 32 vCPUs (AMD EPYC).", "Together these used 6.1 vCPU-hours."]}}